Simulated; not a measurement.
{"formula": "NdB4", "space_group": "P4/mbm", "property": "plasma frequency and Fermi velocity", "method": {"name": "r²SCAN", "program": "Our DFT code and BoltzTraP2 26.3.1", "known_error": "In our tests on 28 metals, its plasma frequencies missed the measured ones by 13% in the median and were mostly too high, most of all in the magnets Fe and FeSn, at 1.7 and 2.6 times the measured."}, "notes": ["BoltzTraP2 interpolated the bands from 635 irreducible k-points. The sums over the Fermi surface are at 300 K, without spin–orbit coupling. The plasma frequency is Drude's, unscreened. All electrons are taken to have one mean free path λ, which isn't calculated. Correlations that make electrons heavier are left out.", "The remaining notes are on the crystal's structure and ground state.", "Nd is calculated as trivalent, with its 4f electrons held in the core, so their moment and levels are left out. Its PAW file is pslibrary's, regenerated with an added f projector that was set by agreement with VASP."], "values": {"plasma_frequency_eV": 2.95, "rms_fermi_velocity_1e5_m_per_s": 6.19, "resistivity_times_mean_free_path_1e-16_ohm_m2": 37.3, "lowest_plasma_frequency_eV": 2.65, "highest_plasma_frequency_eV": 3.47, "resistivity_times_mean_free_path_along_best_axis_1e-16_ohm_m2": 26.4, "resistivity_times_mean_free_path_along_worst_axis_1e-16_ohm_m2": 47.0}, "structure": {"cell": {"a": 7.239, "c": 4.12}, "sites": [["Nd", "4g", 0.1824, 0.6824, 0], ["B", "4e", 0, 0, 0.2051], ["B", "4h", 0.4117, 0.9117, 0.5], ["B", "8j", 0.0388, 0.1737, 0.5]], "relaxed_in": "r²SCAN", "starting_structure": "a measured one from the Crystallography Open Database"}, "ground_state": {"method": "r²SCAN", "program": "our DFT code", "energy_above_hull_meV_per_atom": 0, "magnetic_order_without_4f_moments": "none"}, "notes_on_the_results": {"notes": ["The plasma frequency is 2.65 eV in the ab plane and 3.47 along c, with a root mean square of 2.95. On their own k-mesh, these sums have 0.094 states per eV and atom at the Fermi level.", "The resistivity times λ is 47.0 × 10⁻¹⁶ Ω m² in the ab plane and 26.4 along c, with a harmonic mean of 37.3."]}, "run_times": {"this_property": ["Our DFT code, r²SCAN single point with band energies, 7 runs (20 atoms, 192 k-points): from 11 s (bands at 252 k-points) to 21 s (bands at 635 k-points) on 16 vCPUs (AMD EPYC), summing to 1.7 min.", "BoltzTraP2, band interpolation and Boltzmann transport, 4 runs (20 atoms, 4 bands): from 4 s (48 irreducible k-points) to 8 s (635 irreducible k-points) on 4 vCPUs (AMD EPYC), summing to 22 s.", "Together these used 28 vCPU-minutes."]}}